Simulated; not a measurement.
{"what": "The passage of one Cl atom through monolayer h-BN with a Stone–Wales defect.", "series": ["Non-metal atoms through monolayer h-BN with a Stone–Wales defect (the atom changes)", "Cl atoms through openings in monolayer h-BN (the opening changes)", "Cl atoms through sheets with a Stone–Wales defect (the sheet changes)"], "method": "Plane-wave PAW DFT in VASP 6.6.1, with Gaussian smearing of 0.01 eV, and a correction of the energy for the cell's dipole. Structures, and every value that names no other method, are from r²SCAN+rVV10 on Γ alone, at its own lattice constant. Structures, paths and vibrations are on quicker settings (450 eV, coarser grids and softer datasets), and the values under energies are single points at 500 eV. At each minimum and top the next lower total moment was tried too. So was the next higher, if the free guest and the empty sheet have that much, if moments were opposed, or if the gap for turning a spin was under 1.2 eV. Where a low-lying state had two or more unpaired electrons on separate atoms, one start with those opposed was tried as well. The periodic cell is neutral, with one guest, and the sheet free-standing, with no substrate or field. Spin is collinear, with no spin–orbit coupling. Energies are static, with no zero-point or thermal terms, except where they say so.", "search": "The learned potential PET-MAD-S 1.6 proposed the structures: it dropped the atom on up to ten spots of each face (or of one, where they're alike) and put it at 16 random places in the sheet, all within 2.5 Å of the defect's middle, and relaxed 14 ways through, of which 3 had their minima relaxed in DFT. The minima and tops given here were then relaxed in r²SCAN+rVV10, with every atom free and the cell fixed, by our own optimiser. A hop's images were roughly relaxed across it, each with a spring to its proposed place, and its saddle was then converged with no spring. A saddle's order was tested only in the guest's own vibrations. The atom was also dropped into the widest channel in r²SCAN+rVV10 itself, and straight over the potential's best landing if that lay within the sheet and no other drop had reached it. The path is the lowest over all those hops, which may be joined through copies by symmetry. Hops that looked far lower than the highest weren't climbed. No path was tried on which the atom stays behind in place of one of the sheet's, or carries one away, so a lower route may exist.", "lab_check": "This kind missed its only measured barrier: r²SCAN+rVV10 gives 4.2 eV for H through flat graphene, four times the 1.0 eV that one lab infers for it (Sun et al., arXiv:1912.09220), perhaps of another process. H's binding to graphene is within 3% of a value inferred from its lifetime on graphite, and Si's bond in graphene's vacancy within 4% of its imaged length. Six of seven observed sites or moments are right. The exception is H on h-BN, which is seen on B in a thin film, and here rests unbonded. Nothing is checked for the chalcogenides, or for a barrier at a defect.", "known_errors": "The search can miss a lower path or minimum. Two random cases that were searched again, harder and from another seed, gave the same within 1 meV, which is too few to say how often. The cell's size is still untested for atoms. The other functionals are at the main one's lattice constant, so part of their spread is strain. In graphene and h-BN, RPBE gains about 0.8 eV for each Å by which the sheet's bonds lengthen in all, which can be most of a low barrier, and rev-vdW-DF2 a third of that. ", "definitions": "A minimum counts if the guest has pulled none of the sheet's atoms from its place and lies within 3.3 Å of the defect's axis, or else only where no other was found. A landing is the lowest such one that an atom dropped from that side relaxed into, which can lie within the sheet, or any lower one on the paths at over 0.5 Å from the middle on that side, if the way from there has the same top. A barrier is the path's top over that landing, so it leaves out the energy to get away again afterwards. The binding energy is the free atom's and the empty sheet's, less that of the deepest minimum that counts, which needn't lie on the path. A height is over the sheet's middle plane, as that lies about the atom. ", "doubts": ["Some of these results are doubtful; see the notes after them."], "empty_sheet": {"cell": "B36N36", "lattice_constant_A": 2.498, "faces_are_alike": false, "widest_straight_channel_radius_to_the_nuclei_A": 1.51, "buckling_A": 1.7, "cell_moment_muB": 0, "gap_between_the_cells_levels_at_Γ_eV": {"r²SCAN+rVV10": 3.95, "HSE06+D3(BJ)": 4.72}, "about": "It was relaxed from the lowest form that an earlier search, in our DFT code, had found from starts near the plain cut. One whose atoms have hopped to other sites could be lower.", "largest_move_as_the_opening_relaxed_A": 0.92}, "free_atom_moment_muB": {"r²SCAN+rVV10": 1.0, "HSE06+D3(BJ)": 1.0, "rev-vdW-DF2": 1.0, "RPBE+D3(0)": 1.0}, "outcome": "In the atom's deepest minimum the rotated bond has turned back, so the defect is gone, which gains the sheet alone 7.1 eV in r²SCAN+rVV10. The lowest path that was found goes by way of that healed sheet, so its top is no barrier for passing through the defect, and neither that nor a binding energy is given.", "top_of_the_path": {"nearest_neighbours_A": {"B": [1.75, 1.75]}, "moment_in_the_guest's_paw_sphere_muB": 0.0, "guest_bader_charge_e": -0.79, "largest_move_of_a_sheet_atom_A": 3.32, "sheet_bonds_opened": ["B–B from 1.69 to 3.57 Å", "N–N from 1.45 to 2.56 Å", "B–N from 1.49 to 4.16 Å"], "sheet_bonds_made": ["B–N from 2.47 to 1.56 Å"], "cell_moment_muB": {"r²SCAN+rVV10": 1.0, "HSE06+D3(BJ)": 1.0, "rev-vdW-DF2": 1.0, "RPBE+D3(0)": 1.0}, "gap_between_the_cells_levels_at_Γ_eV": {"r²SCAN+rVV10": 2.59, "HSE06+D3(BJ)": 3.34}, "energy_of_deforming_the_sheet_alone_eV": 4.85}, "path": {"about": "From above to below, in r²SCAN+rVV10 on the quicker settings. Energies count from the landing from above, and the images' include the smearing's entropy. Images are only roughly relaxed, on springs, and can lie a few per cent over a saddle. Of two humps in a hop that mirror each other only one was climbed.", "steps": [{"minimum_eV": 0.0, "height_A": 2.57, "nearest_neighbours_A": {"N": [2.55]}}, {"hop": "climbed", "top_eV": 8.42, "images_height_A": [2.57, 2.54, 2.47, 2.47, 2.39, 2.17, 1.92, 1.69, 1.46, 1.11, 0.61, 0.02, -0.55, -0.92, -1.13, -1.11], "images_eV": [0.0, 0.05, 0.21, 0.29, 0.2, 0.6, 2.82, 5.69, 6.67, 7.42, 8.26, 8.42, 8.39, 8.09, 7.98, 7.78], "images_cell_moment_muB": [1.0, 1.0, 1.0, 1.0, 1.0, 1.0, 1.0, 1.0, 1.0, 1.0, 1.0, 1.0, 1.0, 1.0, 1.0, 1.0], "its_dips_relaxed": [{"minimum_eV": 0.0, "height_A": 2.57, "nearest_neighbours_A": {"N": [2.55]}}]}, {"minimum_eV": 7.78, "height_A": -1.11, "nearest_neighbours_A": {"B": [1.87, 1.87]}}, {"hop": "climbed", "top_eV": 8.41, "images_height_A": [-1.11, -1.2, -1.33, -1.74, -1.94, -1.95, -1.9, -2.06, -2.28, -2.39, -2.49, -2.55, -2.57], "images_eV": [7.78, 7.91, 8.05, 8.41, 8.19, 7.39, 4.44, 2.68, 0.52, 0.34, 0.19, 0.04, 0.0], "images_cell_moment_muB": [1.0, 1.0, 1.0, 1.0, 1.0, 1.0, 1.0, 1.0, 1.0, 1.0, 1.0, 1.0, 1.0]}, {"minimum_eV": 0.0, "height_A": -2.57, "nearest_neighbours_A": {"N": [2.55]}}], "crosses_this_far_from_the_axis_A": 0.7}, "structures": {"about": "Cartesian positions in Å, from r²SCAN+rVV10, of the guest and then of 24 of the sheet's atoms about its way.", "cell": [[14.99, 0.0, 0.0], [-7.495, 12.982, 0.0], [0.0, 0.0, 14.0]], "empty": ["B -0.38 -0.44 -0.42", "N 0.29 0.62 0.12", "B -1.72 2.44 0.19", "N -0.36 1.89 0.39", "B 1.82 -3.98 -0.36", "B 0.43 -1.91 -0.62", "N 1.75 -2.51 -0.37", "B 1.76 0.65 0.35", "N 2.94 -0.26 0.14", "B 0.74 2.72 0.74", "N 1.97 1.98 0.81", "N 0.67 4.13 0.79", "B 2.96 -1.72 -0.10", "N 4.25 -2.46 -0.06", "B 4.28 0.40 0.23", "B 3.22 2.63 0.69", "N 4.40 1.84 0.44", "N -3.21 -2.63 -0.65", "B -3.01 0.27 -0.34", "N -1.82 -0.55 -0.61", "N -2.97 1.72 -0.07", "B -0.67 -4.13 -0.66", "B -1.95 -1.98 -0.77", "N -0.71 -2.73 -0.89"], "top_of_the_path": ["Cl 0.61 -0.35 -0.57", "B -1.18 0.68 -1.57", "N -1.05 0.60 -2.92", "B -1.87 2.55 -0.31", "N -0.67 1.89 -0.74", "B 1.92 -4.04 0.16", "B 0.67 -2.06 -0.23", "N 1.94 -2.60 0.05", "B 2.12 0.45 -0.23", "N 3.22 -0.38 0.05", "B 0.59 2.52 -0.45", "N 1.93 1.83 -0.32", "N 0.64 3.95 -0.15", "B 3.18 -1.84 0.13", "N 4.41 -2.55 0.28", "B 4.46 0.36 0.16", "B 3.18 2.54 -0.07", "N 4.41 1.80 0.11", "N -3.10 -2.53 -0.15", "B -3.15 0.34 -0.31", "N -1.98 -0.37 -0.73", "N -3.12 1.80 -0.20", "B -0.62 -4.02 -0.07", "B -1.89 -1.77 -0.45", "N -0.62 -2.59 -0.32"]}, "notes_on_the_results": {"doubts": ["At the top of the path the guest has pulled one of the sheet's atoms from its place."]}, "run_times": ["r²SCAN+rVV10 relaxations of the perfect sheet's unit in VASP, at eight lattice constants (2 atoms): 412 s on 8 vCPUs (AMD EPYC).", "r²SCAN+rVV10 relaxation in VASP, with any trials of other spin states, 22 runs (72 to 73 atoms): 257 to 9,383 s each on 16 vCPUs (AMD EPYC, Intel Xeon).", "a search for resting places and paths, by the learned potential PET-MAD-S 1.6 (73 atoms): 3,413 s on 8 vCPUs (AMD EPYC).", "r²SCAN+rVV10 relaxation of one image across its path, in VASP, 97 runs (73 atoms): 979 to 5,220 s each on 16 vCPUs (AMD EPYC, Intel Xeon).", "r²SCAN+rVV10 search for a saddle in VASP, with the guest's vibrations and any trials of other spin states there, 6 runs (73 atoms): 3,234 to 5,303 s each on 16 vCPUs (AMD EPYC, Intel Xeon).", "r²SCAN+rVV10 search for a saddle in VASP, which didn't settle, 2 runs (73 atoms): 4,101 to 12,049 s each on 16 vCPUs (Intel Xeon).", "single points in VASP, with any trials of other spin states, by r²SCAN+rVV10, rev-vdW-DF2, RPBE+D3(0), 4 runs (72 to 73 atoms): 386 to 1,331 s each on 16 vCPUs (AMD EPYC).", "single points in VASP, with any trials of other spin states, by r²SCAN+rVV10, HSE06+D3(BJ), 4 runs (72 to 73 atoms): 375 to 765 s each on 32 vCPUs (AMD EPYC, Intel Xeon).", "single points in VASP, with any trials of other spin states, by r²SCAN+rVV10 (72 atoms): 1,942 s on 16 vCPUs (AMD EPYC).", "the guest's vibrations by finite differences, in r²SCAN+rVV10, in VASP (73 atoms): 1,508 s on 16 vCPUs (AMD EPYC).", "single points in VASP, with any trials of other spin states, by r²SCAN+rVV10, rev-vdW-DF2, RPBE+D3(0), 2 runs (1 to 2 atoms): 132 to 431 s each on 8 vCPUs (AMD EPYC).", "single points in VASP, with any trials of other spin states, by r²SCAN+rVV10, HSE06+D3(BJ), 2 runs (1 to 2 atoms): 121 to 284 s each on 8 vCPUs (AMD EPYC).", "single points in VASP, with any trials of other spin states, by r²SCAN+rVV10 (1 atoms): 139 s on 8 vCPUs (AMD EPYC).", "r²SCAN+rVV10 relaxation in VASP, with any trials of other spin states (2 atoms): 203 s on 8 vCPUs (Intel Xeon)."]}